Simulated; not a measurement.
{"material": "TaPt3", "space_group": "P2_1/m (11)", "method": "Plane-wave PAW DFT in our DFT code, on a perfect, fully ordered crystal, which may really be disordered, or stable only at another pressure or temperature. The main method, r²SCAN, relaxed it at 0 K within its space group, and searched its primitive cell for a lower electronic or magnetic state. Its Fermi surface is in r²SCAN, PBEsol, LAK (the meta-GGA of Lebeda, Aschebrock and Kümmel), HSE06 and r²SCAN with spin–orbit coupling, all from that structure and any moments, with no further search. Spin–orbit coupling is left out unless it's named. The interpolated bands were cut into sheets at a row of energies, for a thermal mean at 295 K, and Chambers's formula was summed over the electrons' semiclassical orbits on them, without magnetic breakdown. Except in any section on phonons, the scattering isn't calculated. Every state is assumed to have either the same mean free path λ or the same relaxation time, whose size then cancels from the weak-field Hall coefficient. In r²SCAN with spin–orbit coupling the sheets are the program's coarser ones, since the run with the usual ones failed. The Hall tensors for assumed scattering in r²SCAN with spin–orbit coupling, at 295 K, and any bands' parts of them, come instead from further runs, in which our own code summed the weak-field limit of Chambers's formula over the sheets' triangles, with no orbits. Those sheets were cut at the usual accuracy, though in r²SCAN with spin–orbit coupling without the program's optional refinement.", "definitions": "The Hall tensor R is that of E = (R B) × J, and is negative for electrons. Its mean is a third of its trace. The Hall density is 1/|eR|, from that mean, and counts the carriers only for a single round pocket. ρλ is the resistivity times an equal path, and its mean is that of the mean conductivity. The Hall mobility is the size of the mean R over the mean resistivity, so in an anisotropic metal it mixes directions. It's left out where the anisotropy is extreme, or puts it above the mobility for every choice of axes. The ballistic conductance is per area of the named plane. x lies along a, y in the plane of a and b, and z at right angles to both.", "tests": "Our tests, as shares of a Hall tensor's largest component (or of 0.5e-10 m³/C, if that is more), for assumed scattering: in the main method, finer meshes and sheets moved about 4,000 metals' tensors at 0 K by a median 0.3%, about one in 100 by over 10%, and the worst by 56%. Our own sum over the triangles stands in for the orbits where the usual sheets failed, where ρλ differs over tenfold between directions, or where the tensors at 0 and 295 K lie very far apart. In PBEsol, VASP with BoltzTraP2 repeated 131 cells of up to 8 atoms within a median 2.5% for equal paths and 5% for equal times, though a tenth were over about 20% off, and the worst 73%. The finer settings moved the mean transverse magnetoresistance at 100 T nm by a median 0.3% of itself and up to 20%, where it's over 0.001%. HSE06's k-mesh is twice as coarse as the others', and neither it nor the phonons' meshes were tested.", "lab_check": "Our Hall coefficients missed their lab check, which was fixed beforehand for equal paths. In 15 nonmagnetic compounds at room temperature, two of them silicides and none an aluminide, the main method's differed from the measured ones by a median 59%, with one sign wrong, and 5 of 14 elements' signs were wrong too. For equal times the compounds' differed by 57%, with no sign wrong. With the phonons' own scattering they differed by 39%, with no sign wrong, in the 14 that gave a value. Most of the measurements are of films or were read off figures, and three doubtful ones were left out. Other studies of three of our worst misses, which we looked for only afterwards, differ from those used by up to tenfold and lie nearer to ours, so these figures may overstate our errors up to twofold.", "series": ["The Pt–Ta system: Hall coefficients"], "doubts": ["Some of these results are doubtful; see the notes after them."], "with_the_phonons'_scattering": "Its phonons weren't calculated, so its stability is unchecked too.", "Hall_coefficient_at_295_K_for_assumed_scattering_1e-10_m3_C": {"r²SCAN": {"equal_mean_free_paths": {"xx": 2.5, "xz": 3.38, "yy": -8.74, "zx": 0.112, "zz": -8.99, "mean": -5.08}, "equal_relaxation_times": {"xx": 10.1, "xz": -0.096, "yy": -12.1, "zx": -2.47, "zz": 1.06, "mean": -0.311}}, "PBEsol": {"equal_mean_free_paths": {"xx": 1.29, "xz": 3.36, "yy": -9.69, "zx": 0.335, "zz": -9.24, "mean": -5.88}, "equal_relaxation_times": {"xx": 9.32, "xz": -0.135, "yy": -13.0, "zx": -2.59, "zz": 0.516, "mean": -1.05}}, "LAK": {"equal_mean_free_paths": {"xx": 3.92, "xz": 4.18, "yy": -9.83, "zx": 0.086, "zz": -9.24, "mean": -5.05}, "equal_relaxation_times": {"xx": 10.9, "xz": 0.662, "yy": -13.3, "zx": -2.2, "zz": 0.915, "mean": -0.5}}, "HSE06": {"equal_mean_free_paths": {"xx": 4.12, "xz": 5.13, "yy": -11.5, "zx": 0.425, "zz": -9.85, "mean": -5.73}, "equal_relaxation_times": {"xx": 12.8, "xz": 1.33, "yy": -13.6, "zx": -1.95, "zz": 1.75, "mean": 0.318}}, "r²SCAN with spin–orbit coupling": {"equal_mean_free_paths": {"xx": 3.72, "xz": 3.06, "yy": -12.6, "zx": 0.209, "zz": -5.63, "mean": -4.82}, "equal_relaxation_times": {"xx": 12.1, "xz": 1.68, "yy": -15.0, "zx": -1.73, "zz": 1.69, "mean": -0.403}}}, "its_mean_for_equal_paths": {"sign": "All 5 methods with a value have it negative, though they share that assumption.", "range_across_methods_1e-10_m3_C": 1.06, "as_percent_of_their_mean_size": 20.0, "equal_times_give_the_opposite_sign_in": ["HSE06"]}, "from_that_mean": {"r²SCAN": {"sign": "as of electrons", "Hall_density_1e22_per_cm3": 1.23, "Hall_density_per_atom": 0.192, "Hall_mobility_for_each_nm_of_path_cm2_V_s": 1.82}, "PBEsol": {"sign": "as of electrons", "Hall_density_1e22_per_cm3": 1.06, "Hall_density_per_atom": 0.166, "Hall_mobility_for_each_nm_of_path_cm2_V_s": 2.14}, "LAK": {"sign": "as of electrons", "Hall_density_1e22_per_cm3": 1.24, "Hall_density_per_atom": 0.193, "Hall_mobility_for_each_nm_of_path_cm2_V_s": 1.74}, "r²SCAN with spin–orbit coupling": {"sign": "as of electrons", "Hall_density_1e22_per_cm3": 1.29, "Hall_density_per_atom": 0.202, "Hall_mobility_for_each_nm_of_path_cm2_V_s": 1.53}}, "by_band_in_r²SCAN_for_equal_paths": {"about": "The bands near the Fermi level, upwards in energy, but for those with next to no part. Two that a screw axis sticks together on a face of the zone count as one.", "bands": [{"percent_of_the_conductivity": 0.0, "part_of_the_mean_Hall_coefficient_1e-10_m3_C": 0.027}, {"percent_of_the_conductivity": 43.6, "part_of_the_mean_Hall_coefficient_1e-10_m3_C": 3.59}, {"percent_of_the_conductivity": 46.5, "part_of_the_mean_Hall_coefficient_1e-10_m3_C": -6.02}, {"percent_of_the_conductivity": 9.8, "part_of_the_mean_Hall_coefficient_1e-10_m3_C": -2.67}]}, "magnetoresistance": {"about": "The rise of the resistivity in a field, in % and to no finer than 0.001, for equal paths. It depends only on the field times the path. A mean is over fields and currents along x, y and z. These values have no lab check.", "transverse_mean": {"r²SCAN": {"100 T nm": 1.7, "1000 T nm": 47.0}, "PBEsol": {"100 T nm": 1.7, "1000 T nm": 48.0}, "LAK": {"100 T nm": 1.6, "1000 T nm": 45.0}, "HSE06": {"100 T nm": 1.5, "1000 T nm": 41.0}, "r²SCAN with spin–orbit coupling": {"100 T nm": 1.4, "1000 T nm": 42.0}}, "longitudinal_mean": {"r²SCAN": {"100 T nm": 0.78, "1000 T nm": 19.0}, "PBEsol": {"100 T nm": 0.81, "1000 T nm": 20.0}, "LAK": {"100 T nm": 0.74, "1000 T nm": 18.0}, "HSE06": {"100 T nm": 0.67, "1000 T nm": 17.0}, "r²SCAN with spin–orbit coupling": {"100 T nm": 0.66, "1000 T nm": 19.0}}, "in_r²SCAN_at_100_T_nm": {"field along x": {"current along x": 0.71, "current along y": 0.8, "current along z": 2.2}, "field along y": {"current along x": 1.0, "current along y": 0.34, "current along z": 2.0}, "field along z": {"current along x": 2.0, "current along y": 2.1, "current along z": 1.3}}}, "Fermi_surface": {"r²SCAN": {"rho_lambda_1e-16_ohm_m2": {"xx": 28.7, "xz": 8.03, "yy": 22.0, "zx": 8.03, "zz": 41.9, "mean": 27.9}, "mean_speed_1e5_m_s": 4.03, "ballistic_conductance_1e15_S_m2": {"(001)": 0.221, "(100)": 0.261, "(010)": 0.319, "(110)": 0.283, "(101)": 0.218, "(011)": 0.29, "(111)": 0.257}}, "PBEsol": {"rho_lambda_1e-16_ohm_m2": {"xx": 29.2, "xz": 8.06, "yy": 21.6, "zx": 8.06, "zz": 40.0, "mean": 27.5}, "mean_speed_1e5_m_s": 3.71, "ballistic_conductance_1e15_S_m2": {"(001)": 0.229, "(100)": 0.259, "(010)": 0.324, "(110)": 0.285, "(101)": 0.216, "(011)": 0.295, "(111)": 0.259}}, "LAK": {"rho_lambda_1e-16_ohm_m2": {"xx": 29.1, "xz": 8.94, "yy": 23.6, "zx": 8.94, "zz": 44.3, "mean": 29.1}, "mean_speed_1e5_m_s": 4.23, "ballistic_conductance_1e15_S_m2": {"(001)": 0.213, "(100)": 0.255, "(010)": 0.301, "(110)": 0.272, "(101)": 0.211, "(011)": 0.273, "(111)": 0.246}}, "HSE06": {"rho_lambda_1e-16_ohm_m2": {"xx": 31.8, "xz": 10.2, "yy": 26.1, "zx": 10.2, "zz": 48.1, "mean": 31.8}, "mean_speed_1e5_m_s": 5.09, "ballistic_conductance_1e15_S_m2": {"(001)": 0.197, "(100)": 0.233, "(010)": 0.272, "(110)": 0.248, "(101)": 0.191, "(011)": 0.248, "(111)": 0.224}}, "r²SCAN with spin–orbit coupling": {"rho_lambda_1e-16_ohm_m2": {"xx": 33.4, "xz": 9.92, "yy": 25.7, "zx": 9.92, "zz": 44.3, "mean": 31.5}, "mean_speed_1e5_m_s": 3.7, "ballistic_conductance_1e15_S_m2": {"(001)": 0.208, "(100)": 0.227, "(010)": 0.276, "(110)": 0.246, "(101)": 0.187, "(011)": 0.254, "(111)": 0.224}}}, "at_0_K": {"Hall_coefficient_1e-10_m3_C": {"r²SCAN": {"equal_mean_free_paths": {"xx": 4.09, "xz": 3.9, "yy": -7.69, "zx": -0.179, "zz": -10.1, "mean": -4.56}, "equal_relaxation_times": {"xx": 10.5, "xz": -0.26, "yy": -12.0, "zx": -2.69, "zz": 1.21, "mean": -0.092}}}, "largest_change_of_a_component_with_finer_meshes_and_sheets_in_r²SCAN": {"equal_mean_free_paths": {"1e-10_m3_C": 0.17, "percent_of_the_largest_component": 1.7}, "equal_relaxation_times": {"1e-10_m3_C": 0.029, "percent_of_the_largest_component": 0.2}}}, "copper_calculated_likewise": {"Hall_coefficient_at_295_K_1e-10_m3_C": {"with_the_phonons'_scattering": {"r²SCAN": -0.399, "PBEsol": -0.389, "RPBE": -0.477}, "equal_mean_free_paths": {"r²SCAN": -0.357, "PBEsol": -0.358, "LAK": -0.35, "HSE06": -0.375}, "equal_relaxation_times": {"r²SCAN": -0.452, "PBEsol": -0.453, "LAK": -0.444, "HSE06": -0.472}}, "transverse_magnetoresistance_at_100_T_nm_percent": {"r²SCAN": 0.027, "PBEsol": 0.027, "LAK": 0.027, "HSE06": 0.028}}, "structure_in_r²SCAN": {"conventional_cell": {"lengths_A": [4.8941, 5.5651, 9.3279], "angles_deg": [90.0, 100.6, 90.0]}, "primitive_vectors_A": [[4.8941, 0.0, 0.0], [0.0, 5.5651, 0.0], [-1.7154, 0.0, 9.1688]], "fractional_sites": [["Ta", 0.1213, 0.25, 0.3776], ["Ta", 0.8787, 0.75, 0.6224], ["Ta", 0.2874, 0.25, 0.8728], ["Ta", 0.7126, 0.75, 0.1272], ["Pt", 0.7077, 0.25, 0.1282], ["Pt", 0.2923, 0.75, 0.8718], ["Pt", 0.8923, 0.25, 0.6244], ["Pt", 0.1077, 0.75, 0.3756], ["Pt", 0.2087, 0.0013, 0.1227], ["Pt", 0.7913, 0.5013, 0.8773], ["Pt", 0.7913, 0.9987, 0.8773], ["Pt", 0.2087, 0.4987, 0.1227], ["Pt", 0.38, 0.9987, 0.6258], ["Pt", 0.62, 0.4987, 0.3742], ["Pt", 0.62, 0.0013, 0.3742], ["Pt", 0.38, 0.5013, 0.6258]]}, "notes_on_the_results": {"doubts": ["For a field along at least one axis, the Hall coefficient's sign depends on the scattering.", "In r²SCAN its ρλ differs 2.1-fold between directions, so a polycrystal's Hall coefficient can lie far from this mean."]}, "run_times": ["relaxation of the crystal in our DFT code, with no result as it ran out of memory: 1,127 s on 32 vCPUs (AMD EPYC 9755).", "r²SCAN relaxation of the crystal, with a search for lower electronic states, in our DFT code (16 atoms): 60 s on one H100.", "r²SCAN Fermi sheets at 295 K, with their orbits in a magnetic field, in our DFT code (16 atoms): 489 s on 16 vCPUs (AMD EPYC).", "r²SCAN Fermi sheets at 0 K, with their orbits in a magnetic field, in our DFT code, 2 runs (16 atoms): 133 to 313 s each on 16 vCPUs (AMD EPYC 9755, Intel Xeon).", "PBEsol Fermi sheets at 295 K, with their orbits in a magnetic field, in our DFT code (16 atoms): 783 s on 16 vCPUs (AMD EPYC 9755).", "LAK Fermi sheets at 295 K, with their orbits in a magnetic field, in our DFT code (16 atoms): 261 s on 16 vCPUs (AMD EPYC).", "HSE06 Fermi sheets at 295 K, with their orbits in a magnetic field, in our DFT code (16 atoms): 843 s on 16 vCPUs (Intel Xeon).", "r²SCAN with spin–orbit coupling Fermi sheets at 295 K, with their orbits in a magnetic field, in our DFT code, in which at least one calculation stopped for want of memory, 2 runs: 185 to 381 s each on 16 vCPUs (AMD EPYC, Intel Xeon).", "r²SCAN with spin–orbit coupling Fermi sheets at 295 K, with their orbits in a magnetic field, in our DFT code (16 atoms): 209 s on 32 vCPUs (AMD EPYC).", "r²SCAN with spin–orbit coupling Fermi sheets at 295 K, for the sum over their triangles, in our DFT code, in which at least one calculation stopped for want of memory: 396 s on 16 vCPUs (AMD EPYC).", "r²SCAN with spin–orbit coupling Fermi sheets at 295 K, for the sum over their triangles, in our DFT code (16 atoms): 447 s on 32 vCPUs (Intel Xeon)."]}